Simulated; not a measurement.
{"material": "amorphous HfO₂", "defect": "interstitial F", "method": "These results are calculated by density functional theory, in the hybrid HSE06 unless a key names another functional. The film is modelled by 6 periodic cells, with no surface, which were chosen from 12 for a low energy and a wide gap. First the learned potential PET-MAD-S 1.6 quenched them from the melt at about 70 K/ps, with springs to keep hot anions from pairing. r²SCAN then aged each by keeping whichever of over 100 local disturbances lowered it, and r²SCAN+rVV10 relaxed it to zero stress. Plain r²SCAN then relaxed its atoms once more. Each site is a random hollow of a cell. The film only relaxes about the defect, and isn't melted or annealed with it, so an impurity that was there during growth may be bonded otherwise. The search can move the defect by a bond or more, and to another place at each charge. Our plane-wave PAW DFT code relaxed each charge at fixed volume and spin, first in r²SCAN (500 eV) from distorted starts and from the neighbouring charges' structures, and then in HSE06 (450 eV) from the best of those, at Γ. Spin–orbit coupling and zero-point motion are left out. Charged cells have Kumagai and Oba's correction, and vertical levels that of Gake et al., both in our own code, with the film's dielectric constants from perturbation theory in r²SCAN, at Γ in one to three of its cells.", "known_error": "In our tests, mostly on vacancies, H and main-group guests in oxides and nitrides, a site's thermodynamic level in HSE06 moved by 0.05 eV in VASP at the same structures (root mean square), by 0.2 in a cell four times as large, and by 0.2 with 60% more starts, which moved a mean of six sites by 0.1. Most hardly moved, and a few by 1 eV or more. Those starts moved HSE06's vertical levels by 0.4 eV, and formation energies in both HSE06 and r²SCAN by 0.2, apart from two sites in Si₃N₄. Where we compared them, HSE06's gaps of such cells lay from about 1.5 eV under measured ones (SiO₂ and AlN) to about 1 over (Nb₂O₅), so whether a level near an edge is in a real film's gap isn't settled.", "check_against_measurements": "In HSE06, eleven vertical levels in amorphous oxides were 0.9 eV from measured absorption, photoemission and detrapping energies (root mean square), which misses our bar of 0.6, though an absorption also has the attraction that these leave out. The error in a change was 1.2 eV, against 2.1 for predicting none. HSE06's thermodynamic levels in two silicate glasses failed against redox potentials in melts: under 80% of pairs were in order, and changes were worse than predicting none. A melt compensates each charge and these cells don't, and the errors follow the defect's charge, by about 1 eV for each unit.", "definitions": "A level is the Fermi level at which two relaxed charges are equal in energy, whatever barrier lies between them. A vertical level keeps the atoms of its first charge, and has no attraction between electron and hole. Each method's edges are its own highest filled and lowest empty levels of the same cell with nothing added. They can be tail states, and they and the film's own traps can lie on the miscoordinated atoms that a fast quench leaves. U is the level at which a charge gains an electron less that at which it loses one. It is given only at sites where every carrier is on or beside the defect, so its mean needn't be the difference of the mean levels. A carrier counts as spread if under about half of it lies in a sphere of 15 atoms' volume. So small a cell can't hold a shallow, hydrogen-like state. A state with no unpaired electron is spin-restricted. Each method has its own state of each charge, which is the lowest that it found, except that one with a spread carrier has to be 0.7 eV lower to count, and one with a carrier trapped elsewhere 0.5 eV. Charges that weren't tried can be lower, as the film itself can trap further carriers. A bond is any contact within 0.45 Å of the covalent radii's sum that no third atom bridges at over 80°. Formation energies have the Fermi level at the method's own valence edge, and exchange atoms with F₂ molecules. They leave out what the glass itself gained, where undoing the defect shows a gain.", "charges_tried": ["0", "−1"], "sites": 6, "levels": [{"charges": "0/−1", "above_valence_edge_in_hse06_ev": {"mean": 0.98, "standard_deviation": 0.13, "sites": 6}, "below_conduction_edge_in_hse06_ev": {"mean": 4.64, "standard_deviation": 0.19, "sites": 6}, "above_valence_edge_by_site_in_hse06_ev": [1.05, 1.03, 0.84, 0.81, 1.03, 1.12], "above_valence_edge_where_all_carriers_are_on_or_beside_the_defect_in_hse06_ev": {"mean": 0.96, "standard_deviation": 0.16, "sites": 4}, "above_valence_edge_in_r2scan_ev": {"mean": 0.28, "standard_deviation": 0.14, "sites": 6}, "notes_on_hse06": ["At 4 of the 6 sites the spin changes on the atoms beside the F, and hardly on the F itself.", "At 2 of the 6 sites a carrier lies mainly on the film's atoms beyond the defect's first neighbours at charge 0, in a trap that the film has anyway or that the defect made."]}], "vertical_levels": [{"from_charge": "0", "to_charge": "−1", "above_valence_edge_in_hse06_ev": {"mean": 2.64, "standard_deviation": 0.21, "sites": 4}, "below_conduction_edge_in_hse06_ev": {"mean": 3.0, "standard_deviation": 0.22, "sites": 4}, "above_valence_edge_by_site_in_hse06_ev": [2.74, null, 2.57, 2.39, null, 2.87], "notes_on_hse06": ["At 2 of the 6 sites there is no value, as a carrier lay away from the defect, the orbital nearest the gap wasn't the defect's, the changed state wasn't found on it, or a calculation failed. The mean leaves such sites out."]}], "states_in_hse06": [{"charge": "0", "sites_by_where_its_carriers_lie": {"on or beside the defect": 4, "some trapped elsewhere in the film": 2}, "sites_where_it_is_the_lowest_of_the_charges_tried_somewhere_in_the_gap": 6, "sites_by_unpaired_electrons": {"1": 6}, "sites_by_element_with_most_spin": {"O": 6}, "the_guests_spin_and_bonds_are_of": "the 4 of these sites with no carrier elsewhere", "spin_on_the_added_F_where_the_state_has_unpaired_electrons": {"mean": 0.04, "standard_deviation": 0.05, "sites": 4}, "bonds_of_the_added_F": {"Hf": {"mean_number": 2.2, "mean_length_angstrom": 2.18}}, "formation_energy_in_hse06_ev": {"mean": -0.87, "standard_deviation": 0.38, "sites": 6}, "formation_energy_in_r2scan_ev": {"mean": -1.25, "standard_deviation": 0.39, "sites": 6}}, {"charge": "−1", "sites_where_it_is_the_lowest_of_the_charges_tried_somewhere_in_the_gap": 6, "sites_by_unpaired_electrons": {"0": 6}, "bonds_of_the_added_F": {"Hf": {"mean_number": 2.5, "mean_length_angstrom": 2.23}}, "formation_energy_in_hse06_ev": {"mean": 0.1, "standard_deviation": 0.44, "sites": 6}, "formation_energy_in_r2scan_ev": {"mean": -0.97, "standard_deviation": 0.45, "sites": 6}}], "film": {"cells": 6, "atoms_in_a_cell": {"Hf": 36, "O": 72}, "atoms_of_all_its_cells_by_number_of_bonds_in_r2scan": {"Hf": {"5": 4, "6": 77, "7": 113, "8": 20, "9": 2}, "O": {"2": 9, "3": 265, "4": 152, "5": 6}}, "density_in_r2scan_rvv10_g_per_cm3": 9.64, "static_dielectric_constant_in_r2scan": 19.14, "electronic_dielectric_constant_in_r2scan": 4.52, "gap_in_hse06_ev": 5.62, "gap_in_r2scan_ev": 4.49, "cells_found_to_trap_one_hole_stably_with_nothing_added_in_hse06": "6 of 6", "level_of_that_hole_above_valence_edge_in_hse06_ev": {"mean": 1.0, "standard_deviation": 0.14, "sites": 6}, "cells_found_to_trap_one_electron_stably_with_nothing_added_in_hse06": "5 of 5", "level_of_that_electron_above_valence_edge_in_hse06_ev": {"mean": 5.04, "standard_deviation": 0.13, "sites": 5}}, "run_times": ["a batch of r²SCAN relaxations in our DFT code, 63 runs (108 to 109 atoms): 16 to 1,251 s each on 16 vCPUs (AMD EPYC, Intel Xeon).", "a batch of HSE06 relaxations in our DFT code, 25 runs (2 to 109 atoms): 12 to 1,187 s each on 16 vCPUs (AMD EPYC).", "a batch of HSE06 single points in our DFT code, 4 runs (109 atoms): 50 to 64 s each on 16 vCPUs (AMD EPYC)."]}